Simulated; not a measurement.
{"material": "PbZr₀.₂₅Ti₀.₇₅O₃/Na₀.₅Ag₀.₅TaO₃ on PbZr₀.₂₅Ti₀.₇₅O₃(001)", "family": "junctions of perovskite oxides", "design": {"substrate": "PbZr0.25Ti0.75O3", "face": "001", "first": "PbZr0.25Ti0.75O3", "second": "Na0.5Ag0.5TaO3"}, "junction": "PbZr₀.₂₅Ti₀.₇₅O₃/Na₀.₅Ag₀.₅TaO₃ on PbZr₀.₂₅Ti₀.₇₅O₃(001)", "structure": "perovskite", "substrate": "PbZr₀.₂₅Ti₀.₇₅O₃", "face": "(001)", "method": {"program": "dft", "version": "0.2.0 for most permittivities and relaxations of superlattices", "settings": "PAW at 520 eV. Each layer is relaxed in r²SCAN as a strained bulk crystal. Its band edges are those of a dielectric-dependent hybrid, which is PBE0 with its share of exact exchange set once to the inverse of the layer's electronic permittivity in r²SCAN. r²SCAN adds the shifts from a finer k-mesh and from spin–orbit coupling. The potentials at the atoms of an r²SCAN superlattice line up the two layers, whose middles are held while the interfaces relax, and the barriers are the mean of its two interfaces'."}, "check_against_measurements": {"summary": "The barrier for holes was compared with five measured junctions (Schafranek et al., 2011; Treske et al., 2015; Baniecki et al., 2017; Kim et al., 2019; Hoffmann et al., 2026), which are too few for a verdict. Two of the five are photoemission values that their authors think 0.3 and 0.4 eV too small, and two more junctions were left out since laboratories disagree. Its mean error was 0.58 eV in a value, more than the measured values' mean size of 0.34 eV, and 0.43 eV in a change between two junctions, which beats predicting no change (0.73 eV) only through one of the five. Two barriers calculated as 1.1 eV were measured as 0.16 and 0.30 eV, and one calculated as −0.54 eV as 0.15 eV. HSE06, which hadn't been chosen beforehand, did better on the same five, with 0.37 eV in a value and 0.16 eV in a change. The barrier for electrons did worse than predicting no change, with a mean error of 1.2 eV on six junctions, whose values were derived from valence offsets and gaps, or from tunnelling fits that their authors call underestimates (Kim et al., 2017 and 2019; Cho et al., 2021). Alloys and the gaps are unchecked.", "properties": {"barrier for holes": {"bar": "missed, with too few cases, an error in a change of 0.43 eV, against a bar of 0.35 and 0.73 for predicting no change, and an error in a value of 0.58 eV, against a bar of 0.17", "least_change_taken_as_resolved": "0.75 eV"}}, "failed": {"barrier for electrons": "an error in a change of 0.83 eV, against a bar of 0.13 and 0.27 for predicting no change"}}, "warnings": "An alloy is one small ordered cell, the interfaces are undoped, and the atoms don't vibrate. Whether a layer could be grown, or would relax its strain, separate or take another structure, is untested. Each bulk layer keeps a centre of inversion, so a ferroelectric is calculated unpolarised. The superlattice's free planes can polarise. In five junctions with a titanate, barring their moves in the plane changed the r²SCAN line-up by up to 0.05 eV. Relaxed in the DFT code's r²SCAN, eleven alloys' lattice constants lay from 0.1% below to 0.8% above the interpolated ones, so an alloy's strains can be out by that much. Two B cations in equal amounts are in rock-salt order, whose gap may be far from a random alloy's. The layers share an AO plane at one interface and a BO₂ plane at the other, and the barriers are the mean of the two. Those planes leave no charge even where the cations' valences differ, so any electron gas is left out.", "definitions": "The barrier for electrons is the second layer's conduction edge less the first's, and that for holes is the first's valence edge less the second's. Of the four methods, the last is the result, and the only one that the check against measurements speaks of. The substrate only sets the lattice in the plane. Strain is positive under tension, against a lattice that in an alloy is interpolated linearly between calculated ones.", "barriers_from_the_first_layer_into_the_second_eV": {"r²SCAN": {"electrons": 0.376, "holes": 0.226}, "HSE06": {"electrons": 0.251, "holes": 0.536}, "dielectric-dependent hybrid": {"electrons": 0.449, "holes": 0.665}, "that hybrid with spin–orbit coupling": {"electrons": 0.423, "holes": 0.639}}, "calculated_alignment": "straddling (type I)", "layers": [{"material": "PbZr₀.₂₅Ti₀.₇₅O₃", "is_an_ordered_model_of_an_alloy": true, "strains_along_the_cell_vectors_in_the_plane_percent": [0.0, 0.0], "principal_strains_in_the_plane_percent": [0.0, 0.0], "strain_along_the_growth_percent": 0.37, "mean_bonds_A": {"Zr–O": 2.084, "Ti–O": 1.981}, "mean_B_O_B_angles_degrees": {"in the plane": 167.5, "across the plane": 170.8}, "electronic_permittivity_r2scan": 7.14, "share_of_exact_exchange": 0.14, "orbitals_of_the_edges_r2scan": {"valence": {"O 2p": 0.749, "Pb 6s": 0.247}, "conduction": {"Ti 3d": 0.998}}, "gap_eV": {"r²SCAN": 1.803, "HSE06": 2.63, "dielectric-dependent hybrid": 2.506, "that hybrid with spin–orbit coupling": 2.483}, "structure_before_relaxing_A": {"symbols": ["O", "O", "O", "O", "O", "O", "O", "O", "O", "O", "O", "O", "Zr", "Ti", "Ti", "Ti", "Pb", "Pb", "Pb", "Pb"], "cell": [[5.635, 0.0, 0.0], [0.0, 5.635, 0.0], [0.0, 0.0, 7.969]], "positions": [[1.267875, 1.549625, -0.199227], [4.085375, 1.267875, 0.199227], [1.549625, 4.367125, -0.199227], [4.367125, 4.085375, 0.199227], [0.281747, 0.0, 1.99225], [2.535753, 2.8175, 1.99225], [1.267875, 1.549625, 4.183727], [4.085375, 1.267875, 3.785273], [1.549625, 4.367125, 4.183727], [4.367125, 4.085375, 3.785273], [-0.281747, 0.0, 5.97675], [3.099247, 2.8175, 5.97675], [0.0, 0.0, 0.0], [2.8175, 2.8175, 0.0], [0.0, 0.0, 3.9845], [2.8175, 2.8175, 3.9845], [2.8175, 0.0, 1.99225], [0.0, 2.8175, 1.99225], [2.8175, 0.0, 5.97675], [0.0, 2.8175, 5.97675]]}, "structure_after_relaxing_A": {"symbols": ["O", "O", "O", "O", "O", "O", "O", "O", "O", "O", "O", "O", "Zr", "Ti", "Ti", "Ti", "Pb", "Pb", "Pb", "Pb"], "cell": [[5.635, 0.0, 0.0], [0.0, 5.635, 0.0], [-0.005647, -0.02672, 7.998631]], "positions": [[1.227212, 1.653596, 7.960246], [3.95964, 1.238278, 0.138458], [1.669714, 4.370003, 7.860174], [4.402141, 3.954684, 0.038385], [0.132931, -0.096371, 2.074205], [2.683451, 2.900189, 2.020672], [1.449394, 1.354858, 4.030354], [4.260106, 1.435398, 3.860047], [1.369247, 4.172882, 4.138584], [4.179959, 4.253422, 3.968278], [5.496423, 0.069651, 5.924426], [2.945902, 2.708091, 5.977959], [0.0, -0.0, -0.0], [2.8175, 2.8175, -0.0], [-0.002823, -0.01336, 3.999316], [2.814677, 2.80414, 3.999316], [2.809326, -0.035371, 2.075032], [0.025863, 2.818951, 2.056388], [2.820027, 0.008652, 5.923599], [-0.03151, 2.789329, 5.942244]]}}, {"material": "Na₀.₅Ag₀.₅TaO₃", "is_an_ordered_model_of_an_alloy": true, "strains_along_the_cell_vectors_in_the_plane_percent": [2.05, 2.05], "principal_strains_in_the_plane_percent": [2.05, 2.05], "strain_along_the_growth_percent": -0.65, "mean_bonds_A": {"Ta–O": 1.998}, "mean_B_O_B_angles_degrees": {"in the plane": 165.1, "across the plane": 158.7}, "electronic_permittivity_r2scan": 5.31, "share_of_exact_exchange": 0.188, "orbitals_of_the_edges_r2scan": {"valence": {"O 2p": 0.694, "Ag 4d": 0.302}, "conduction": {"Ta 5d": 0.999}}, "gap_eV": {"r²SCAN": 2.405, "HSE06": 3.417, "dielectric-dependent hybrid": 3.619, "that hybrid with spin–orbit coupling": 3.546}, "structure_before_relaxing_A": {"symbols": ["O", "O", "O", "O", "O", "O", "O", "O", "O", "O", "O", "O", "Ta", "Ta", "Ta", "Ta", "Na", "Ag", "Na", "Ag"], "cell": [[5.635, 0.0, 0.0], [0.0, 5.635, 0.0], [0.0, 0.0, 7.71565]], "positions": [[1.267875, 1.549625, -0.192874], [4.085375, 1.267875, 0.192874], [1.549625, 4.367125, -0.192874], [4.367125, 4.085375, 0.192874], [0.281776, 0.0, 1.928913], [2.535724, 2.8175, 1.928913], [1.267875, 1.549625, 4.050699], [4.085375, 1.267875, 3.664951], [1.549625, 4.367125, 4.050699], [4.367125, 4.085375, 3.664951], [-0.281776, 0.0, 5.786738], [3.099276, 2.8175, 5.786738], [0.0, 0.0, 0.0], [2.8175, 2.8175, 0.0], [0.0, 0.0, 3.857825], [2.8175, 2.8175, 3.857825], [2.8175, 0.0, 1.928913], [0.0, 2.8175, 1.928913], [2.8175, 0.0, 5.786738], [0.0, 2.8175, 5.786738]]}, "structure_after_relaxing_A": {"symbols": ["O", "O", "O", "O", "O", "O", "O", "O", "O", "O", "O", "O", "Ta", "Ta", "Ta", "Ta", "Na", "Ag", "Na", "Ag"], "cell": [[5.635, 0.0, 0.0], [0.0, 5.635, 0.0], [0.0, 0.0, 7.759502]], "positions": [[1.378071, 1.440212, 7.480824], [4.156875, 1.34146, 0.218793], [1.478125, 4.29354, 7.540709], [4.256929, 4.194788, 0.278678], [0.357794, 0.0582, 1.939875], [2.450397, 2.789688, 1.939875], [1.378071, 1.440212, 4.158429], [4.156875, 1.34146, 3.660958], [1.478125, 4.29354, 4.098544], [4.256929, 4.194788, 3.601073], [5.277206, -0.0582, 5.819626], [3.184603, 2.845312, 5.819626], [-0.0, 0.0, -0.0], [2.8175, 2.8175, -0.0], [-0.0, 0.0, 3.879751], [2.8175, 2.8175, 3.879751], [2.845246, -0.023066, 1.939875], [-0.023295, 2.801295, 1.939875], [2.789754, 0.023066, 5.819626], [0.023295, 2.833705, 5.819626]]}}], "superlattice": {"thicknesses_A": {"Na₀.₅Ag₀.₅TaO₃": 21.3, "PbZr₀.₂₅Ti₀.₇₅O₃": 26.0}, "atoms_held": [1, 3, 6, 8, 11, 14, 17, 20, 23, 26, 29, 31, 34, 36, 39, 42, 45, 48, 51, 53, 56, 59, 63, 66, 70, 73, 76, 79, 82, 85, 89, 92, 95, 98, 102, 105, 108, 111, 115, 118], "structure_before_relaxing_A": {"symbols": ["O", "O", "O", "O", "O", "O", "O", "O", "O", "O", "O", "O", "O", "O", "O", "O", "O", "O", "O", "O", "O", "O", "O", "O", "O", "O", "O", "O", "O", "O", "O", "O", "O", "Ta", "Ta", "Ta", "Ta", "Ta", "Ta", "Ta", "Ta", "Ta", "Ta", "Ta", "Na", "Na", "Na", "Ag", "Ag", "Ag", "Na", "Na", "Ag", "Ag", "Ag", "O", "O", "O", "O", "O", "O", "O", "O", "O", "O", "O", "O", "O", "O", "O", "O", "O", "O", "O", "O", "O", "O", "O", "O", "O", "O", "O", "O", "O", "O", "O", "O", "O", "O", "O", "O", "O", "O", "O", "Zr", "Zr", "Zr", "Ti", "Ti", "Ti", "Ti", "Ti", "Ti", "Ti", "Ti", "Ti", "Ti", "Pb", "Pb", "Pb", "Pb", "Pb", "Pb", "Pb", "Pb", "Pb", "Pb", "Pb", "Pb", "Pb"], "cell": [[5.635, 0.0, 0.0], [0.0, 5.635, 0.0], [-0.018353, -0.08684, 47.334181]], "positions": [[1.359718, 1.353372, 47.055503], [1.378071, 1.440212, 7.480824], [1.378071, 1.440212, 15.240326], [4.156875, 1.34146, 7.978295], [4.156875, 1.34146, 15.737797], [1.459772, 4.2067, 47.115388], [1.478125, 4.29354, 7.540709], [1.478125, 4.29354, 15.300211], [4.256929, 4.194788, 8.03818], [4.256929, 4.194788, 15.797682], [0.357794, 0.0582, 1.939875], [0.357794, 0.0582, 9.699377], [0.357794, 0.0582, 17.458879], [2.450397, 2.789688, 1.939875], [2.450397, 2.789688, 9.699377], [2.450397, 2.789688, 17.458879], [1.378071, 1.440212, 4.158429], [1.378071, 1.440212, 11.917931], [1.378071, 1.440212, 19.677433], [4.156875, 1.34146, 3.660958], [4.156875, 1.34146, 11.42046], [4.156875, 1.34146, 19.179962], [1.478125, 4.29354, 4.098544], [1.478125, 4.29354, 11.858046], [1.478125, 4.29354, 19.617548], [4.256929, 4.194788, 3.601073], [4.256929, 4.194788, 11.360575], [4.256929, 4.194788, 19.120077], [5.277206, 5.5768, 5.819626], [5.277206, 5.5768, 13.579128], [3.184603, 2.845312, 5.819626], [3.184603, 2.845312, 13.579128], [3.184603, 2.845312, 21.33863], [-0.0, -0.0, 0.0], [-0.0, -0.0, 7.759502], [-0.0, -0.0, 15.519004], [2.8175, 2.8175, 7.759502], [2.8175, 2.8175, 15.519004], [-0.0, -0.0, 3.879751], [-0.0, -0.0, 11.639253], [-0.0, -0.0, 19.398755], [2.8175, 2.8175, 3.879751], [2.8175, 2.8175, 11.639253], [2.8175, 2.8175, 19.398755], [2.845246, 5.611934, 1.939875], [2.845246, 5.611934, 9.699377], [2.845246, -0.023066, 17.458879], [5.611705, 2.801295, 1.939875], [5.611705, 2.801295, 9.699377], [5.611705, 2.801295, 17.458879], [2.789754, 0.023066, 5.819626], [2.789754, 0.023066, 13.579128], [0.023295, 2.833705, 5.819626], [0.023295, 2.833705, 13.579128], [0.023295, 2.833705, 21.33863], [1.231447, 1.673636, 23.299903], [1.2258, 1.646916, 31.298534], [1.220153, 1.620196, 39.297165], [3.958228, 1.231598, 23.476746], [3.952581, 1.204878, 31.475377], [3.946934, 1.178158, 39.474008], [3.95964, 1.238278, 0.138458], [1.673949, 4.390043, 23.199831], [1.668302, 4.363323, 31.198462], [1.662655, 4.336603, 39.197093], [4.400729, 3.948004, 23.376673], [4.395082, 3.921284, 31.375304], [4.389435, 3.894564, 39.373935], [4.402141, 3.954684, 0.038385], [0.131519, 5.531949, 25.412493], [0.125872, 5.505229, 33.411124], [0.120225, 5.478509, 41.409755], [2.682039, 2.893509, 25.35896], [2.676392, 2.866789, 33.357591], [2.670745, 2.840069, 41.356222], [1.447982, 1.348178, 27.368642], [1.442335, 1.321458, 35.367273], [1.436688, 1.294738, 43.365904], [4.258694, 1.428718, 27.198335], [4.253047, 1.401998, 35.196966], [4.2474, 1.375278, 43.195597], [1.367835, 4.166202, 27.476872], [1.362188, 4.139482, 35.475503], [1.356541, 4.112762, 43.474134], [4.178547, 4.246742, 27.306566], [4.1729, 4.220022, 35.305197], [4.167253, 4.193302, 43.303828], [5.500658, 0.089691, 21.264083], [5.495011, 0.062971, 29.262714], [5.489364, 0.036251, 37.261345], [5.483717, 0.009531, 45.259976], [2.94449, 2.701411, 29.316247], [2.938843, 2.674691, 37.314878], [2.933196, 2.647971, 45.313509], [-0.001412, -0.00668, 23.338288], [-0.007059, -0.0334, 31.336919], [-0.012706, -0.06012, 39.33555], [2.816088, 2.81082, 23.338288], [2.810441, 2.7841, 31.336919], [2.804794, 2.75738, 39.33555], [2.8175, 2.8175, -0.0], [-0.004235, -0.02004, 27.337604], [-0.009882, -0.04676, 35.336235], [-0.015529, -0.07348, 43.334866], [2.813265, 2.79746, 27.337604], [2.807618, 2.77074, 35.336235], [2.801971, 2.74402, 43.334866], [2.807914, -0.042051, 25.41332], [2.802267, 5.566229, 33.411951], [2.79662, 5.539509, 41.410582], [0.024451, 2.812271, 25.394676], [0.018804, 2.785551, 33.393307], [0.013157, 2.758831, 41.391938], [2.824262, 0.028692, 21.263256], [2.818615, 0.001972, 29.261887], [2.812968, -0.024748, 37.260518], [2.807321, -0.051468, 45.259149], [5.602078, 2.782649, 29.280532], [5.596431, 2.755929, 37.279163], [5.590784, 2.729209, 45.277794]]}, "structure_after_relaxing_A": {"symbols": ["O", "O", "O", "O", "O", "O", "O", "O", "O", "O", "O", "O", "O", "O", "O", "O", "O", "O", "O", "O", "O", "O", "O", "O", "O", "O", "O", "O", "O", "O", "O", "O", "O", "Ta", "Ta", "Ta", "Ta", "Ta", "Ta", "Ta", "Ta", "Ta", "Ta", "Ta", "Na", "Na", "Na", "Ag", "Ag", "Ag", "Na", "Na", "Ag", "Ag", "Ag", "O", "O", "O", "O", "O", "O", "O", "O", "O", "O", "O", "O", "O", "O", "O", "O", "O", "O", "O", "O", "O", "O", "O", "O", "O", "O", "O", "O", "O", "O", "O", "O", "O", "O", "O", "O", "O", "O", "O", "Zr", "Zr", "Zr", "Ti", "Ti", "Ti", "Ti", "Ti", "Ti", "Ti", "Ti", "Ti", "Ti", "Pb", "Pb", "Pb", "Pb", "Pb", "Pb", "Pb", "Pb", "Pb", "Pb", "Pb", "Pb", "Pb"], "cell": [[5.635, 0.0, 0.0], [0.0, 5.635, 0.0], [-0.018353, -0.08684, 47.334181]], "positions": [[1.352531, 1.330579, 47.128507], [1.378071, 1.440212, 7.480824], [1.314889, 1.503818, 15.197411], [4.156875, 1.34146, 7.978295], [4.067705, 1.246722, 15.698722], [1.450767, 4.167277, 47.148286], [1.478125, 4.29354, 7.540709], [1.550843, 4.363703, 15.330333], [4.256929, 4.194788, 8.03818], [4.34757, 4.111565, 15.802582], [0.301948, 0.001457, 1.943922], [0.357794, 0.0582, 9.699377], [0.341319, 0.193535, 17.416906], [2.520071, 2.790607, 1.914068], [2.450397, 2.789688, 9.699377], [2.490273, 2.794294, 17.445047], [1.315674, 1.495068, 4.112969], [1.378071, 1.440212, 11.917931], [1.284781, 1.548008, 19.662878], [4.105157, 1.297394, 3.672172], [4.156875, 1.34146, 11.42046], [4.082182, 1.270594, 19.229101], [1.529867, 4.355352, 4.088609], [1.478125, 4.29354, 11.858046], [1.58215, 4.398983, 19.45762], [4.313133, 4.148537, 3.612848], [4.256929, 4.194788, 11.360575], [4.341225, 4.136644, 19.078469], [5.277307, 5.558488, 5.819704], [5.277206, 5.5768, 13.579128], [3.161737, 2.811496, 5.811942], [3.184603, 2.845312, 13.579128], [3.080485, 2.973538, 21.330841], [-0.013678, 0.114106, 0.042358], [0.0, 0.0, 7.759502], [0.005923, -0.133284, 15.499483], [2.8175, 2.8175, 7.759502], [2.805415, 2.674858, 15.513257], [-0.032705, 0.130406, 3.900735], [0.0, 0.0, 11.639253], [-0.006019, -0.106833, 19.322529], [2.818375, 2.959741, 3.847052], [2.8175, 2.8175, 11.639253], [2.785878, 2.701506, 19.411779], [2.765189, 5.858032, 1.905734], [2.845246, 5.611934, 9.699377], [2.819742, -0.226146, 17.408996], [5.644693, 2.891668, 1.884319], [5.611705, 2.801295, 9.699377], [5.610123, 2.714347, 17.434663], [2.780743, 0.138178, 5.806049], [2.789754, 0.023066, 13.579128], [0.01893, 2.880807, 5.820756], [0.023295, 2.833705, 13.579128], [-0.068026, 2.767708, 21.476128], [1.314487, 1.642285, 23.156199], [1.2258, 1.646916, 31.298534], [1.281435, 1.541903, 39.287602], [4.039995, 1.321338, 23.479004], [3.952581, 1.204878, 31.475377], [3.960099, 1.157109, 39.433341], [4.148671, 1.299154, 0.103577], [1.683579, 4.407048, 23.325063], [1.668302, 4.363323, 31.198462], [1.624386, 4.265961, 39.204169], [4.336935, 4.057921, 23.531026], [4.395082, 3.921284, 31.375304], [4.392478, 3.872694, 39.377227], [4.286915, 4.124819, 0.096451], [0.233725, 5.652164, 25.4242], [0.125872, 5.505229, 33.411124], [0.070741, 5.424833, 41.440803], [2.77065, 2.833054, 25.369003], [2.676392, 2.866789, 33.357591], [2.734836, 2.670191, 41.379808], [1.481635, 1.388786, 27.432668], [1.442335, 1.321458, 35.367273], [1.38845, 1.258572, 43.438122], [4.305183, 1.410859, 27.26427], [4.253047, 1.401998, 35.196966], [4.196114, 1.237839, 43.27716], [1.518496, 4.217273, 27.431831], [1.362188, 4.139482, 35.475503], [1.383152, 4.07878, 43.46152], [4.32462, 4.199105, 27.261433], [4.1729, 4.220022, 35.305197], [4.238763, 4.048107, 43.303897], [5.444833, -0.138021, 21.271306], [5.643446, -0.00223, 29.259421], [5.489364, 0.036251, 37.261345], [5.475047, -0.18347, 45.341835], [2.995147, 2.782931, 29.326693], [2.938843, 2.674691, 37.314878], [2.956473, 2.635406, 45.331824], [-0.02484, -0.019919, 23.340053], [-0.007059, -0.0334, 31.336919], [-0.020677, -0.029948, 39.349446], [2.78149, 2.758724, 23.399854], [2.810441, 2.7841, 31.336919], [2.790391, 2.795493, 39.31765], [2.782463, 2.983082, 0.025582], [-0.119804, -0.018216, 27.325894], [-0.009882, -0.04676, 35.336235], [-0.030445, 0.059512, 43.374337], [2.681585, 2.740047, 27.367832], [2.807618, 2.77074, 35.336235], [2.773787, 2.9074, 43.366094], [2.686753, -0.186861, 25.410053], [2.802267, 5.566229, 33.411951], [2.786678, 5.852444, 41.41005], [-0.235304, 2.773006, 25.382868], [0.018804, 2.785551, 33.393307], [-0.094619, 2.942426, 41.426897], [2.803361, -0.154783, 21.459666], [2.660875, -0.105761, 29.271819], [2.812968, -0.024748, 37.260518], [2.770893, 0.213911, 45.334507], [5.464967, 2.78644, 29.282496], [5.596431, 2.755929, 37.279163], [5.537975, 2.970061, 45.320855]]}}, "run_times": ["r²SCAN relaxation of a strained layer in the DFT code, 4 runs (20 atoms): 52 to 125 s each on 16 vCPUs (AMD EPYC, Intel Xeon).", "r²SCAN bands and permittivity of a strained layer in the DFT code, 2 runs (20 atoms): 109 to 165 s each on 16 vCPUs (Intel Xeon).", "r²SCAN, HSE06, dielectric-dependent hybrid and spin–orbit levels of a strained layer in the DFT code, 2 runs (20 atoms): 244 to 292 s each on 16 vCPUs (Intel Xeon).", "r²SCAN relaxation of the superlattice (120 atoms): 471 s on 16 vCPUs (Intel Xeon)."]}